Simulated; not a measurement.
{"formula": "CaFe2Al2C", "space_group": "P4/mmm", "property": "relaxed structure and formation energy", "method": {"name": "r²SCAN", "program": "dft", "known_error": "On magnetic metals in our tests, it missed measured formation enthalpies by 0.08 eV per atom and volumes by 2% on average. Its competing phases and elements may have used any of our builds. Put on one zero, their energies agreed within 0.13 meV per atom in nine of ten, but about one magnetic run in fifty ended in another state."}, "notes": ["A learned potential took the relaxation's first steps, and DFT finished it. No distortion of lower symmetry was looked for, except any that an order of spins or orbitals brings, so the crystal may be unstable against one.", "The hull is built from a list of measured and predicted phases of these elements, in the same method. Most of those were relaxed by a learned potential and then loosely by DFT, which in a few left the potential's cell as it was.", "In our tests the cohesive energies of 22 transition metals missed by 0.4 eV per atom on average, and a compound carries its elements' errors in proportion.", "The states at the Fermi level are averaged over about 0.1 eV.", "Our list of phases has no other structure of this formula, so none was compared.", "r²SCAN puts the magnetic metals Cr, Fe and Co too low in energy beside many of their compounds, so one that has been made can seem unstable, most of all where that element is among its competing phases. In our tests, the formation energies of CoSb, Co₂P, Zr₂Co, HfCo₂, FeGe, FeSi and Cr₃Si lay about 0.1 to 0.2 eV per atom above measured ones, but those of Pt's alloys with Cr or Fe (CrPt₃, FePt, FePt₃ and Fe₃Pt) lay about as far below.", "r²SCAN can give a metal moments that are too large, or that the real one lacks, and can choose the wrong order."], "caution": "Some of these results are doubtful; see the notes after them.", "structure": {"cell": {"a": 3.898, "c": 5.741}, "sites": [["Ca", "1a", 0, 0, 0], ["Fe", "2e", 0, 0.5, 0.5], ["Al", "2h", 0.5, 0.5, 0.2329], ["C", "1b", 0, 0, 0.5]], "relaxed_in": "r²SCAN", "before_relaxation": {"source": "a calculated one from the Alexandria database", "space_group": "P4/mmm", "cell": {"a": 3.847, "c": 5.713}, "sites": [["Ca", "1a", 0, 0, 0], ["Fe", "2e", 0, 0.5, 0.5], ["Al", "2h", 0.5, 0.5, 0.2375], ["C", "1b", 0, 0, 0.5]]}}, "values": {"formation_energy_eV_per_atom": -0.062, "energy_above_hull_meV_per_atom": 215, "cohesive_energy_eV_per_atom": 4.43, "band_gap_eV": 0.0, "states_at_fermi_level_per_eV_per_atom": 0.31, "unenhanced_sommerfeld_coefficient_mJ_per_K2_per_mol_of_atoms": 0.73, "density_g_per_cm3": 4.15, "volume_Å3_per_atom": 14.53, "magnetic_order": "antiferromagnetic", "kind_of_order_is_decided_in_this_method": true, "net_moment_μB_per_formula_unit": 0.0, "dimensions_of_bonding": 3, "is_polar": false, "nearest_neighbours_Å": {"Fe–C": 1.95, "Fe–Al": 2.48, "Ca–C": 2.87}, "neighbours": {"Ca": "2 C at 2.87 Å and 8 Al at 3.06 Å", "Fe": "2 C at 1.95 Å (180° apart), 4 Al at 2.48 Å and 4 Fe at 2.76 Å", "Al": "4 Fe at 2.48 Å, 1 Al at 2.67 Å and 4 Ca at 3.06 Å", "C": "4 Fe at 1.95 Å and 2 Ca at 2.87 Å [CFe₄Ca₂ octahedron, uneven bonds]"}, "shortest_distances_of_other_pairs_Å": {"Ca–Fe": 3.47, "Ca–Ca": 3.9}, "lowest_mixture_of_other_formulas": [{"formula": "Fe2Al", "space_group": "P-3m1", "share_of_atoms": 0.5, "formation_energy_eV_per_atom": -0.227, "structure_is_from": "Alexandria"}, {"formula": "Ca2C3", "space_group": "C2/m", "share_of_atoms": 0.208, "formation_energy_eV_per_atom": -0.28, "structure_is_from": "our own calculations"}, {"formula": "CaAl2", "space_group": "Fd-3m", "share_of_atoms": 0.188, "formation_energy_eV_per_atom": -0.363, "structure_is_from": "the Materials Project"}, {"formula": "CaAl2C2", "space_group": "P-3m1", "share_of_atoms": 0.104, "formation_energy_eV_per_atom": -0.356, "structure_is_by_analogy": true}], "energy_above_that_mixture_meV_per_atom": 215}, "notes_on_the_results": {"notes": ["The formation energy is relative to fcc Ca, ferromagnetic bcc Fe, fcc Al and graphite.", "In its magnetic order, a distortion strains the crystal by up to 1.0%, which is averaged out in the structure that is given."]}, "run_times": {"relaxation_and_ground_state": ["The learned potential PET-OMat, first guess at the structure, which DFT may not use (6 atoms): 11 s on 4 vCPUs (AMD EPYC).", "r²SCAN single point, 15 runs: from 6 s (6 atoms, 490 k-points, light settings) to 18 s (12 atoms, 256 k-points, spin-polarised, light settings) on 4 vCPUs (AMD EPYC), summing to 3.1 min.", "r²SCAN single point, 9 runs (spin-polarised): from 5 s (12 atoms, 245 k-points, light settings) to 44 s (24 atoms, 400 k-points) on 16 vCPUs (AMD EPYC), summing to 2.3 min.", "r²SCAN relaxation, 4 runs (spin-polarised): from 10 s (6 atoms, 490 k-points, 6 steps) to 26 s (24 atoms, 147 k-points, 7 steps) on 16 vCPUs (AMD EPYC), summing to 63 s.", "r²SCAN relaxation (6 atoms, 490 k-points, 5 steps): 11 s on 4 vCPUs (AMD EPYC).", "r²SCAN single point with band energies (12 atoms, 800 k-points, bands at 219 k-points, spin-polarised): 28 s on 16 vCPUs (AMD EPYC).", "Together these used 75 vCPU-minutes."]}}